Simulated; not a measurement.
{"formula": "YTa7O19", "space_group": "P-6c2", "property": "effective masses", "method": {"name": "r²SCAN without spin–orbit coupling or phonons, as the bare bands' conductivity masses, averaged over each edge's carriers at 300 K", "program": "The DFT code and BoltzTraP2 26.3.1"}, "notes": ["A carrier's mass is the harmonic mean over directions.", "The distance to the next band is the least at one k-point, among the states within 0.1 eV of the edge.", "Spin–orbit coupling on its heavy atoms can change the masses markedly.", "The remaining notes are on the crystal's structure and ground state.", "In a wide-gap oxide of Ti, V, Nb, Ta, Mo or W, the gap in r²SCAN is typically 0 to 15% below the measured edge of absorption, by our tests.", "With spin–orbit coupling a gap in r²SCAN is usually too narrow, so it needn't be nearer the real one than the gap without."], "caution": "Some of these results are doubtful; see the notes after them.", "structure": {"cell": {"a": 6.211, "c": 19.904}, "sites": [["Y", "2a", 0, 0, 0], ["Ta", "2c", "1/3", "2/3", 0], ["Ta", "12l", 0.0268, 0.3334, 0.1557], ["O", "4g", 0, 0, 0.1312], ["O", "4h", "1/3", "2/3", 0.1663], ["O", "6k", 0.0447, 0.29, 0.25], ["O", "12l", 0.0964, 0.378, 0.0559], ["O", "12l", 0.4205, 0.087, 0.6533]], "relaxed_in": "r²SCAN", "starting_structure": "a calculated one from the Materials Project"}, "values": {"electron_mass_mₑ": 3.0, "electron_masses_by_direction_mₑ": {"in the ab plane": 6.4, "along c": 1.5}, "electron_density_of_states_mass_mₑ": 8.4, "effective_density_of_conduction_states_at_300_K_per_cm3": 6.1e+20, "conduction_bottom_at": "K", "distance_to_the_next_conduction_band_eV": 0.0, "hole_mass_mₑ": 8.6, "hole_masses_by_direction_mₑ": {"in the ab plane": 7.7, "along c": 11}, "hole_density_of_states_mass_mₑ": 11, "effective_density_of_valence_states_at_300_K_per_cm3": 9.3e+20, "valence_top_at": "K", "distance_to_the_next_valence_band_eV": 0.0}, "ground_state": {"method": "r²SCAN", "program": "dft", "energy_above_hull_meV_per_atom": 0, "magnetic_order": "none"}, "notes_on_the_results": {"notes": ["The remaining notes are on the crystal's structure and ground state.", "The ground state's band edges weren't searched for again with spin–orbit coupling, so its gap with that may be too wide."], "on_the_method": {"known_error": "We have no test on bands as narrow as its electrons' and holes', whose masses depend strongly on the functional, and whose real carriers often hop as small polarons."}}, "run_times": {"this_property": ["r²SCAN single point with band energies, 6 runs (54 atoms, 32 k-points): from 47 s (bands at 7 k-points) to 10 min (bands at 320 k-points) on 16 vCPUs, summing to 28 min.", "BoltzTraP2, band interpolation and Boltzmann transport (54 atoms, 22 bands, 155 irreducible k-points): 23 s on 4 vCPUs (AMD EPYC).", "Together these used 7.4 vCPU-hours."]}}